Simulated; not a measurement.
{"formula": "HfGe2O6", "space_group": "C2/c", "property": "point defect", "of": {"defect": "Sb on Ge's site"}, "method": {"name": "r²SCAN supercell at one k-point, searched from several starting structures in PBEsol, relaxed in VASP, given its energies by single points in our DFT code, corrected for its size, and set against HSE06's band edges", "program": "VASP 6.6.1 for the supercells' structures, with our DFT code for their energies, our DFT code for the band edges and the permittivity, and pydefect 0.10.1 for the correction", "known_error": "Twenty donors' levels were 0.15 eV from measured ones on average, but the seven deeper than 0.1 eV were 0.4 off and the worst 1.4; formation energies were 0.5 eV off for Schottky and Frenkel pairs, nearly all in halides, and a like calculation of neutral oxygen vacancies was 0.8 eV off. All those tests but the oxygen vacancies' had VASP's energies for the supercells, and not our DFT code's. The cells weren't relaxed again in our DFT code, which would usually change the energies only slightly. A capture's relaxation and emission peak are more sensitive to that."}, "notes": ["Charges from +1 to −1 were calculated, in a supercell of 72 atoms whose images lie 10.2 Å apart. There, at one mean-value k-point, away from Γ, VASP relaxed 13 defect structures with PBEsol, and then, with r²SCAN, the best at each charge that the defect held. A relaxation stops, often at its first step in the second functional, once it is predicted to gain under 4 meV more in the first or 8 meV in the second, and that gain is counted. One that runs out of steps may have up to 50 meV left. The size correction (after Kumagai and Oba) uses a static permittivity of 7.5 to 9.1 by axis.", "The remaining notes are on the crystal's structure and ground state.", "The gap in r²SCAN is typically 20 to 30% too narrow, by our tests."], "caution": "Some of these results are doubtful; see the notes after them.", "values": {"host_band_gap_eV": 5.96, "stable_charges": [1, -1], "transition_levels": [{"charges": "+1/-1", "above_valence_band_eV": 3.82, "below_conduction_band_eV": 2.14}], "formation_energy_with_fermi_level_at_valence_band_top_eV": {"+1": -1.91, "0": 2.08, "-1": 5.74}, "formation_energy_with_fermi_level_in_mid_gap_eV": 1.07, "growth_for_these_energies": {"favours_the_defect": "most", "chemical_potentials_from_elements_at_0_K_eV": {"Sb": -0.57, "Ge": -1.53}, "in_equilibrium_with": ["the phases into which the crystal would decompose, in its place", "solid GeO₂ from the Materials Project", "solid SbO₂ from the Materials Project"]}, "capture_of_a_carrier": {"charge_before": -1, "captures": "hole", "zero_phonon_line_eV": 3.66, "relaxation_energy_eV": 1.38, "mean_phonon_energy_meV": 58, "huang_rhys_factor": null, "classical_barrier_to_nonradiative_capture_eV": null, "emission_peak_if_radiative_eV": 2.28, "emission_width_at_300_K_eV": 0.74}}, "structure": {"cell": {"a": 10.187, "b": 9.296, "c": 5.649, "beta": 109.46}, "sites": [["Hf", "4e", 0, 0.107, 0.25], ["Ge", "8f", 0.2012, 0.417, 0.2505], ["O", "8f", 0.1147, 0.0627, 0.6298], ["O", "8f", 0.134, 0.4913, 0.953], ["O", "8f", 0.1456, 0.2405, 0.2303]], "relaxed_in": "r²SCAN", "starting_structure": "a calculated one from the Alexandria database"}, "ground_state": {"method": "r²SCAN", "program": "our DFT code", "energy_above_hull_meV_per_atom": 63, "magnetic_order": "none"}, "notes_on_the_results": {"notes": ["Aligned by the mean electrostatic potential, HSE06's valence-band top lies 0.82 eV below r²SCAN's, and its conduction-band bottom 0.38 eV above r²SCAN's, whose gap is 4.76 eV with the supercell's settings. These values leave out spin–orbit coupling, which hardly changes the ground state's gap. Unless it is said below, a deep level stays put while those edges move, so its depth changes by that edge's shift.", "The formation energies and levels are from single points in our DFT code with r²SCAN, at the same k-point, on the structures that VASP relaxed: the perfect cell's and the defect's at charges of +1, 0 and −1. The elements' energies are our DFT code's too, as the chemical potentials are. The structures, the spins, the orbitals that decide which states count and the relaxation that follows a capture are VASP's. So are r²SCAN's own gap and band edges above, and the energy by which the perfect crystal traps a carrier, which therefore compares only roughly with the energies here.", "The level (+1/−1) takes more than one electron at once (negative U), and there the charge 0 lies 0.16 eV higher.", "At a charge of +1, it has 5 O at 1.85 to 2.24 Å, where Ge had 4 O at 1.73 to 1.78 Å, and lies 0.3 Å off the site. At a charge of −1, it has 4 O at 1.98 to 2.17 Å, where Ge had 4 O at 1.73 to 1.78 Å, and lies 0.4 Å off the site, and one O atom has moved 1.2 Å off its site.", "These energies put the crystal 63 meV per atom above its competing phases of other formulas, so it is taken as level with them, which narrows the chemical potentials' range or fixes them.", "At a charge of −1 the defect can capture a hole from the valence-band top, which frees 3.66 eV. The atoms then move, by 4.3 amu^½ Å in mass-weighted distance, and give 1.38 eV to phonons, so the emission peaks at 2.28 eV. Of that relaxation, 0.35 eV is the correction for the cell's size, mostly for the ions' polarisation beyond it. The motion and its forces are only those within the cell. By the forces that set off that motion, the phonons' mean energy is 58 meV. That makes the band 0.67 eV wide at half its height in the cold, and 0.74 eV at 300 K. The classical barrier to capture and the Huang–Rhys factor are too sensitive to the small forces that were left on the initial structure to be given. Any error in HSE06's gap passes into these energies. This capture is at the level (0/−1), 3.66 eV above the valence-band top and 2.30 eV below the conduction-band bottom. That isn't among the levels above, since the state at a charge of 0 misses being stable by 0.16 eV where it comes nearest. In that state, with one unpaired electron and 71% of the atoms' spin on one Sb and two O, it has 4 O at 1.92 to 2.02 Å, where Ge had 4 O at 1.73 to 1.78 Å, and one O atom has moved 0.8 Å off its site. Stiff modes rule the phonons' mean energy, so a Huang–Rhys factor made from it would be a lower bound. The hole is taken from its band's edge, though by this method it first traps itself in this crystal, by 0.87 eV, which would lower the zero-phonon line by as much. In our tests in GaN, this method's emission peaks were 0.15 to 0.9 eV too low.", "O₂ is taken as no richer than at 1000 K and 1 bar, and all else is at 0 K. With the Fermi level less than 1.91 eV above the valence-band top, or less than 0.23 eV below the conduction-band bottom, its energy is below zero, so it would form until it had pushed the Fermi level back. No growth is in equilibrium with so unstable a crystal. Its own atoms' chemical potentials are on average 0.06 eV higher than those that are used, and one element's may be many times that, which would shift the formation energies, but not the levels.", "Only the nearest neighbours are listed, so longer bonds may be left out. HSE06 often makes so wide a gap too narrow, by a few tenths of an eV or, in the widest, by over 2 eV, so levels may lie further from one edge or both than is given, and one just inside the true gap may be missed. The edges' error also passes into the formation energies of charged states, and of those with a shallow or localised carrier."]}, "run_times": {"this_property": ["Our DFT code, r²SCAN single point, 5 runs: from 16 s (18 atoms, 36 k-points) to 71 s (72 atoms, 1 k-point, charged cell) on 4 vCPUs (Intel Xeon), summing to 3.9 min.", "Our DFT code, HSE06 single point (18 atoms, 24 k-points): 44 s on 16 vCPUs (AMD EPYC).", "Our DFT code, r²SCAN single point with band energies (18 atoms, 75 k-points, bands at 4 k-points): 16 s on 4 vCPUs (AMD EPYC).", "Our DFT code, r²SCAN DFPT Γ-point phonons, permittivity and Born charges with their ground state (18 atoms, 36 k-points, further k-points of its own for the field's response): 46 s on 16 vCPUs (AMD EPYC).", "pydefect, finite-size charge corrections, 12 runs: 2 to 4 s each on 4 vCPUs (AMD EPYC), summing to 34 s.", "Its runs, timed or not, include those on the perfect crystal, and any on an element, but not those behind its hull of competing phases."]}}